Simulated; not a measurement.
{"formula": "Ca2TiPd3As4", "space_group": "P-4m2", "property": "plasma frequency and Fermi velocity", "method": {"name": "r²SCAN", "program": "The DFT code and BoltzTraP2 26.3.1", "known_error": "In our tests on 28 metals, its plasma frequencies missed the measured ones by 13% in the median and were mostly too high, most of all in the magnets Fe and FeSn, at 1.7 and 2.6 times the measured."}, "notes": ["BoltzTraP2 interpolated the bands from 4554 irreducible k-points. The sums over the Fermi surface are at 300 K, without spin–orbit coupling. The plasma frequency is Drude's, unscreened. All electrons are taken to have one mean free path λ, which isn't calculated. Correlations that make electrons heavier are left out.", "These are the figures of the magnetic order that is given, and can change much with that order."], "caution": "The crystal's structure or ground state is in some doubt; see the notes after the results.", "structure": {"cell": {"a": 4.225, "c": 10.805}, "sites": [["Ca", "2g", 0, 0.5, 0.2639], ["Ti", "1a", 0, 0, 0], ["Pd", "1b", 0.5, 0.5, 0], ["Pd", "2g", 0, 0.5, 0.635], ["As", "1c", 0.5, 0.5, 0.5], ["As", "1d", 0, 0, 0.5], ["As", "2g", 0, 0.5, 0.8649]], "relaxed_in": "r²SCAN", "starting_structure": "a calculated one from the Alexandria database"}, "values": {"plasma_frequency_eV": 4.04, "rms_fermi_velocity_1e5_m_per_s": 5.95, "resistivity_times_mean_free_path_1e-16_ohm_m2": 21.9, "lowest_plasma_frequency_eV": 0.55, "highest_plasma_frequency_eV": 4.93, "resistivity_times_mean_free_path_along_best_axis_1e-16_ohm_m2": 14.9, "resistivity_times_mean_free_path_along_worst_axis_1e-16_ohm_m2": 410, "spin_polarisation_of_current_percent": 4}, "ground_state": {"method": "r²SCAN", "program": "dft", "energy_above_hull_meV_per_atom": 70, "magnetic_order": "ferromagnetic", "kind_of_order_is_decided_in_this_method": false}, "notes_on_the_results": {"notes": ["The plasma frequency is 4.93 eV in the ab plane and 0.55 along c, with a root mean square of 4.04.", "The resistivity times λ is 14.9 × 10⁻¹⁶ Ω m² in the ab plane and 410 along c, with a harmonic mean of 21.9.", "The mean plasma frequency is 2.92 eV for the majority spin and 2.79 eV for the minority spin, which add in squares. In these sums the two spins have 0.25 and 0.09 states per eV and atom, with root-mean-square velocities of 5.05 and 7.81 × 10⁵ m/s. With one relaxation time, the current's spin polarisation is 4%, in favour of the majority spin.", "The remaining notes are on the crystal's structure and ground state.", "The magnetic order is undecided, since the lowest states are too close to rank with confidence. DFT often gives a metal weak moments that the real one lacks, so this one's may not be real."]}, "run_times": {"this_property": ["r²SCAN single point with band energies, 19 runs (10 atoms, 576 k-points, spin-polarised): from 28 s (bands at 50 k-points) to 2.3 min (bands at 693 k-points) on 16 vCPUs (AMD EPYC), summing to 23 min.", "BoltzTraP2, band interpolation and Boltzmann transport, 5 runs (10 atoms, 13 bands): from 7 s (276 irreducible k-points) to 36 s (1,734 irreducible k-points) on 4 vCPUs (AMD EPYC), summing to 70 s.", "BoltzTraP2, band interpolation and Boltzmann transport (10 atoms, 13 bands, 4,554 irreducible k-points): 1.7 min on 32 vCPUs (AMD EPYC).", "Together these used 7.2 vCPU-hours."]}}